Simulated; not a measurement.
{"formula": "Zr11VO24", "space_group": "P1", "property": "band gap", "method": {"name": "HSE06, without phonons or spin–orbit coupling", "program": "dft", "known_error": "In our tests on seven magnetic oxides of Ti or V, HSE06's gap was 0.9 to 2.2 eV wider than the measured one."}, "notes": ["Whether the gap is direct is left open, since the calculated cell is nearly 3 copies of a smaller one, whose bands it folds together.", "Excitations within a partly filled d shell can absorb light far below this gap.", "The remaining notes are on the crystal's structure and ground state.", "r²SCAN+U can choose the wrong magnetic order, or give one to a crystal that really has none.", "A U can give moments to a compound with one d electron that really has none, as it does the metal SrVO₃, and VO₂, whose ions really pair."], "caution": "The crystal's structure or ground state is in some doubt; see the notes after the results.", "values": {"band_gap_eV": 3.38, "gap_type": null, "least_direct_gap_eV": null, "sizes_of_the_largest_moments_within_atomic_spheres_μB": {"V": 0.76}}, "structure": {"cell": {"a": 6.835, "b": 7.241, "c": 9.508, "alpha": 93.46, "beta": 91.55, "gamma": 115.98}, "sites": [["Zr", "1a", 0, 0, 0], ["Zr", "1a", 0.018, 0.5414, 0.9569], ["Zr", "1a", 0.1313, 0.7771, 0.6467], ["Zr", "1a", 0.1634, 0.3158, 0.598], ["Zr", "1a", 0.3201, 0.6625, 0.3342], ["Zr", "1a", 0.3582, 0.2035, 0.291], ["Zr", "1a", 0.4669, 0.429, 0.975], ["Zr", "1a", 0.6535, 0.3269, 0.6701], ["Zr", "1a", 0.6869, 0.8703, 0.6254], ["Zr", "1a", 0.7953, 0.1084, 0.3061], ["Zr", "1a", 0.8327, 0.6515, 0.2664], ["V", "1a", 0.5311, 0.975, 0.9338], ["O", "1a", 0.0234, 0.4744, 0.7224], ["O", "1a", 0.0295, 0.9896, 0.2237], ["O", "1a", 0.0412, 0.0131, 0.6278], ["O", "1a", 0.065, 0.7137, 0.429], ["O", "1a", 0.0928, 0.6071, 0.1691], ["O", "1a", 0.1229, 0.3113, 0.9755], ["O", "1a", 0.1239, 0.3274, 0.3747], ["O", "1a", 0.0898, 0.8176, 0.8684], ["O", "1a", 0.3631, 0.1315, 0.0457], ["O", "1a", 0.3614, 0.6555, 0.5593], ["O", "1a", 0.3997, 0.3849, 0.7626], ["O", "1a", 0.3912, 0.7131, 0.9545], ["O", "1a", 0.4203, 0.2634, 0.5043], ["O", "1a", 0.445, 0.9673, 0.3042], ["O", "1a", 0.4578, 0.9927, 0.7202], ["O", "1a", 0.4576, 0.4971, 0.2078], ["O", "1a", 0.6901, 0.8108, 0.3881], ["O", "1a", 0.6991, 0.3216, 0.8944], ["O", "1a", 0.7341, 0.0522, 0.09], ["O", "1a", 0.7111, 0.3469, 0.2924], ["O", "1a", 0.7621, 0.9533, 0.84], ["O", "1a", 0.7719, 0.632, 0.6382], ["O", "1a", 0.7868, 0.6613, 0.0436], ["O", "1a", 0.7894, 0.1651, 0.5418]], "relaxed_in": "r²SCAN+U (U = 1 eV on V)", "starting_structure": "a calculated one from the Materials Project"}, "ground_state": {"method": "r²SCAN+U", "program": "dft", "energy_above_hull_meV_per_atom": 20, "band_gap_eV": 1.74, "magnetic_order": "ferromagnetic", "kind_of_order_is_decided_in_this_method": false}, "notes_on_the_results": {"notes": ["The remaining notes are on the crystal's structure and ground state.", "The magnetic order is undecided, since the lowest states are too close to rank with confidence."]}, "run_times": {"this_property": ["HSE06 single point with band energies (36 atoms, 18 k-points, bands at 2 k-points, spin-polarised): 3.2 min on 16 vCPUs (AMD EPYC)."]}}